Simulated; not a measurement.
{"formula": "Mo3N2", "space_group": "R-3c", "property": "plasma frequency and Fermi velocity", "method": {"name": "r²SCAN", "program": "The DFT code and BoltzTraP2 26.3.1", "known_error": "In our tests on 28 metals, its plasma frequencies missed the measured ones by 13% in the median and were mostly too high, most of all in the magnets Fe and FeSn, at 1.7 and 2.6 times the measured."}, "notes": ["BoltzTraP2 interpolated the bands from 512 irreducible k-points. The sums over the Fermi surface are at 300 K, without spin–orbit coupling. The plasma frequency is Drude's, unscreened. All electrons are taken to have one mean free path λ, which isn't calculated. Correlations that make electrons heavier are left out."], "caution": "The crystal's structure or ground state is in some doubt; see the notes after the results.", "values": {"plasma_frequency_eV": 4.17, "rms_fermi_velocity_1e5_m_per_s": 3.47, "resistivity_times_mean_free_path_1e-16_ohm_m2": 10.6, "lowest_plasma_frequency_eV": 3.69, "highest_plasma_frequency_eV": 4.39, "resistivity_times_mean_free_path_along_best_axis_1e-16_ohm_m2": 10.1, "resistivity_times_mean_free_path_along_worst_axis_1e-16_ohm_m2": 11.9}, "structure": {"cell": {"a": 5.003, "c": 15.681}, "sites": [["Mo", "18e", 0.3335, 0, 0.25], ["N", "12c", 0, 0, 0.1625]], "relaxed_in": "r²SCAN", "starting_structure": "a calculated one from the Alexandria database"}, "ground_state": {"method": "r²SCAN", "program": "dft", "energy_above_hull_meV_per_atom": 93, "magnetic_order": "none"}, "notes_on_the_results": {"notes": ["The plasma frequency is 4.39 eV in the ab plane and 3.69 along c, with a root mean square of 4.17. On their own k-mesh, these sums have 0.63 states per eV and atom at the Fermi level.", "The resistivity times λ is 10.1 × 10⁻¹⁶ Ω m² in the ab plane and 11.9 along c, with a harmonic mean of 10.6.", "The remaining notes are on the crystal's structure and ground state.", "Another structure of this formula, one from OQMD in space group R-3m, lies 78 meV per atom below the crystal."]}, "run_times": {"this_property": ["r²SCAN single point with band energies (10 atoms, 432 k-points, bands at 72 k-points): 8 s on 4 vCPUs (AMD EPYC).", "r²SCAN single point with band energies, 4 runs (10 atoms, 432 k-points): from 8 s (bands at 208 k-points) to 10 s (bands at 320 k-points) on 16 vCPUs (AMD EPYC), summing to 35 s.", "BoltzTraP2, band interpolation and Boltzmann transport, 3 runs (10 atoms, 6 bands): from 6 s (72 irreducible k-points) to 8 s (512 irreducible k-points) on 4 vCPUs (AMD EPYC), summing to 20 s.", "Together these used 11 vCPU-minutes."]}}